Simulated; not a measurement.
{"formula": "Mg2B", "space_group": "R-3m", "property": "relaxed structure and formation energy", "method": {"name": "r²SCAN", "program": "dft", "known_error": "On alloys and other crystals with few anions or none in our tests, it missed measured formation enthalpies by 0.05 eV per atom and volumes by 1.5% on average. Its competing phases and elements may have used one too. Put on one zero, their energies agreed within 0.13 meV per atom in nine of ten, but about one magnetic run in fifty ended in another state."}, "notes": ["A learned potential took the relaxation's first steps, and DFT finished it. No distortion of lower symmetry was looked for, except any that an order of spins or orbitals brings, so the crystal may be unstable against one.", "The hull is built from a list of measured and predicted phases of these elements, in the same method. Most of those were relaxed by a learned potential and then loosely by DFT, which in a few left the potential's cell as it was.", "The states at the Fermi level are averaged over about 0.1 eV.", "A label such as Mg1 counts that element's sites, in the structure's order.", "The formation energy is relative to hcp Mg and α-rhombohedral B."], "structure": {"cell": {"a": 3.145, "c": 33.214}, "sites": [["Mg", "6c", 0, 0, 0.0494], ["Mg", "6c", 0, 0, 0.2054], ["B", "6c", 0, 0, 0.3329]], "relaxed_in": "r²SCAN", "before_relaxation": {"source": "a calculated one from the Alexandria database", "space_group": "R-3m", "cell": {"a": 3.142, "c": 33.608}, "sites": [["Mg", "6c", 0, 0, 0.0495], ["Mg", "6c", 0, 0, 0.2057], ["B", "6c", 0, 0, 0.333]]}}, "values": {"formation_energy_eV_per_atom": -0.071, "energy_above_hull_meV_per_atom": 20, "cohesive_energy_eV_per_atom": 3.27, "band_gap_eV": 0.0, "states_at_fermi_level_per_eV_per_atom": 0.28, "unenhanced_sommerfeld_coefficient_mJ_per_K2_per_mol_of_atoms": 0.67, "density_g_per_cm3": 2.08, "volume_Å3_per_atom": 15.81, "magnetic_order": "none", "dimensions_of_bonding": 3, "is_polar": false, "nearest_neighbours_Å": {"B–B": 1.82, "Mg–B": 2.44, "Mg–Mg": 3.15}, "neighbours": {"Mg1": "6 B (3 at 2.44 and 3 at 2.46 Å) and 9 Mg (6 at 3.15 and 3 at 3.18 Å)", "Mg2": "12 Mg (9 at 3.15 and 3 at 3.18 Å) [anticuboctahedron]", "B": "3 B at 1.82 Å and 6 Mg (3 at 2.44 and 3 at 2.46 Å)"}, "lowest_mixture_of_other_formulas": [{"formula": "MgB2", "space_group": "P6/mmm", "share_of_atoms": 0.5, "formation_energy_eV_per_atom": -0.182, "structure_is_from": "the Materials Project"}, {"formula": "Mg", "share_of_atoms": 0.5}], "energy_above_that_mixture_meV_per_atom": 20}, "notes_on_the_results": {"notes": ["Another structure of this formula, one from Alexandria in space group P-3m1, lies 1 meV per atom above the crystal, which counts as a tie, and has nearly the same volume.", "No moments survive from a start with parallel spins.", "Its electrons could fill whole bands, but these overlap the next by at least 1.33 eV."]}, "run_times": {"relaxation_and_ground_state": ["The learned potential PET-MAD, first guess at the structure, which DFT may not use (6 atoms): 12 s on 4 vCPUs (Intel Xeon).", "r²SCAN single point, 4 runs (6 atoms): from 6 s (432 k-points, light settings) to 11 s (1,024 k-points) on 4 vCPUs (AMD EPYC), summing to 34 s.", "r²SCAN relaxation (6 atoms, 432 k-points, 5 steps): 11 s on 4 vCPUs (AMD EPYC).", "r²SCAN relaxation (6 atoms, 1,024 k-points, 4 steps): 6 s on 16 vCPUs (AMD EPYC).", "r²SCAN single point with band energies (6 atoms, 675 k-points, bands at 228 k-points): 13 s on 4 vCPUs (AMD EPYC).", "Together these used 6.3 vCPU-minutes."]}}